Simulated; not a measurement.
{"formula": "RbEr2Cu3Se5", "space_group": "Cmcm", "property": "Bader charges", "method": {"name": "r²SCAN, with Bader's analysis of the density", "program": "our DFT code", "known_error": "In our tests on ten compounds of lanthanides with 4f in the core, our DFT code's charge on the lanthanide was 0.03 to 0.08 e higher than VASP's, and no other element's differed by more."}, "notes": ["Sites are numbered by element in the order of the structure's list, and are given only where an element's atoms differ by 0.05 e or more.", "A Bader charge is not an oxidation state: in a salt it's usually smaller, and in an alloy it also counts how the atoms share the space.", "Our own script averages the atoms' charges, and gives any maximum of the density on a bond between two like atoms of a non-metal or metalloid to those atoms.", "The remaining notes are on the crystal's structure and ground state.", "Er is calculated as trivalent, with its 4f electrons held in the core, so their moment and levels are left out. Its PAW file is pslibrary's, regenerated with an added f projector that was set by agreement with VASP.", "r²SCAN puts Cu's and Ag's filled d levels too high, so such a compound's gap is typically 0.6 to 1.1 eV too narrow, and can close."], "values": {"mean_charges_e": {"Rb": 0.81, "Er": 1.87, "Cu": 0.35, "Se": -1.12}, "charges_of_unlike_sites_e": {"Se1": -1.08, "Se2": -1.17, "Se3": -1.1}, "mean_basin_volumes_Å3": {"Rb": 26.1, "Er": 15.1, "Cu": 14.8, "Se": 29.8}}, "structure": {"cell": {"a": 4.079, "b": 14.421, "c": 16.991}, "sites": [["Rb", "4c", 0, 0.0612, 0.25], ["Er", "8f", 0, 0.1929, 0.5928], ["Cu", "4c", 0, 0.3423, 0.25], ["Cu", "8f", 0, 0.4174, 0.5301], ["Se", "4c", 0, 0.7554, 0.25], ["Se", "8f", 0, 0.1665, 0.0702], ["Se", "8f", 0, 0.4388, 0.1163]], "relaxed_in": "r²SCAN", "starting_structure": "a measured one from the Crystallography Open Database"}, "ground_state": {"method": "r²SCAN", "program": "our DFT code", "energy_above_hull_meV_per_atom": 1, "magnetic_order_without_4f_moments": "none"}, "run_times": {"this_property": ["Our DFT code, r²SCAN single point with Bader charges (22 atoms, 96 k-points): 33 s on 16 vCPUs (AMD EPYC)."]}}